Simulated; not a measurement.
{"formula": "Ag2MgF4", "space_group": "Cmmm", "property": "dielectric response", "method": {"name": "r²SCAN perturbation theory, at 0 K", "program": "dft", "known_error": "In our tests against measurements, in r²SCAN, electronic permittivities under 5, in transition metals' compounds, were typically 10% off (4 crystals), and static ones under 20 were 4% off (85, mostly measured at room temperature)."}, "notes": ["The indices and the reflectance, at normal incidence, hold well below the gap and above the vibrations, and the polarisability is by Clausius and Mossotti's relation. A single permittivity is a mean over directions, and the single index and the reflectance follow from the mean electronic permittivity. The principal indices are listed lowest first, and the birefringence is their spread.", "Tensors have x along a and y in the plane of a and b, and a Born tensor is that of the atom at its site's listed position, with a row for each direction of the field. An element's sites are numbered in the structure's order.", "The listed frequencies are harmonic, at Γ and transverse, with each degenerate set given once. Stability away from Γ wasn't calculated.", "The remaining notes are on the crystal's structure and ground state.", "r²SCAN puts Cu's and Ag's filled d levels too high, so such a compound's gap is typically 1 to 2 eV too narrow, and can close."], "caution": "The crystal's structure or ground state is in some doubt; see the notes after the results.", "values": {"static_permittivity": 6.36, "electronic_permittivity": 2.55, "ionic_permittivity": 3.81, "refractive_index": 1.6, "principal_refractive_indices": [1.549, 1.604, 1.639], "birefringence": 0.09, "reflectance_below_the_gap": 0.053, "electronic_polarisability_Å3_per_formula_unit": 9.01, "static_permittivity_tensor": [[5.51, 0, 0], [0, 5.67, 0], [0, 0, 7.9]], "electronic_permittivity_tensor": [[2.57, 0, 0], [0, 2.4, 0], [0, 0, 2.69]], "born_charges_e": [{"site": "Ag", "mean": 1.33, "tensor": [[1.51, -0.39, 0], [-0.39, 1.28, 0], [0, 0, 1.21]]}, {"site": "Mg", "mean": 1.92, "tensor": [[1.67, 0, 0], [0, 2.01, 0], [0, 0, 2.09]]}, {"site": "F1", "mean": -1.1, "tensor": [[-0.87, 0, 0], [0, -1.41, 0], [0, 0, -1.01]]}, {"site": "F2", "mean": -1.2, "tensor": [[-1.48, 0, 0], [0, -0.88, 0], [0, 0, -1.24]]}], "infrared_active_frequencies_cm-1": [45, 78, 88, 160, 179, 202, 260, 316, 400, 424, 455], "permittivity_that_each_adds": [0.13, 0.24, 0.87, 0.19, 0.48, 0.64, 0.48, 0.19, 0.24, 0.18, 0.18], "other_optical_frequencies_cm-1": [54, 132, 149, 263, 298, 353, 392], "highest_polar_longitudinal_frequency_cm-1": 517}, "structure": {"cell": {"a": 7.576, "b": 9.608, "c": 3.04}, "sites": [["Ag", "4e", 0.25, 0.25, 0], ["Mg", "2c", 0.5, 0, 0.5], ["F", "4g", 0.3277, 0, 0], ["F", "4j", 0, 0.2948, 0.5]], "relaxed_in": "r²SCAN", "starting_structure": "a calculated one, made by putting other elements into a structure from the Materials Project or the Crystallography Open Database and relaxing it with the learned potential PET-OMat"}, "ground_state": {"method": "r²SCAN", "program": "dft", "energy_above_hull_meV_per_atom": 67, "magnetic_order": "none"}, "notes_on_the_results": {"notes": ["Of the 3.81 that the ions add to the mean permittivity, 0.87 comes from the vibration at 88 cm⁻¹ (kinetic energy 47% F, 30% Ag and 23% Mg), 0.64 from that at 202 cm⁻¹ (87% F and 11% Mg) and 0.48 from that at 260 cm⁻¹ (91% F). The lowest vibration that adds 0.1 or more is at 45 cm⁻¹ (79% Ag and 11% F), and adds 0.13. The polar vibrations' mean frequency, weighted by what each adds and taken over inverse squares, is 119 cm⁻¹.", "The lowest optical vibration's kinetic energy is 79% Ag and 11% F, and the highest one's 67% Mg and 32% F.", "The structure's symmetry forbids piezoelectricity.", "The remaining notes are on the crystal's structure and ground state.", "Another structure of this formula, one from Alexandria in space group I4/mmm, lies 30 meV per atom below the crystal."]}, "run_times": {"this_property": ["r²SCAN DFPT Γ-point phonons, permittivity and Born charges with their ground state (7 atoms, 144 k-points, further k-points of its own for the field's response): 26 s on 16 vCPUs (AMD EPYC)."]}}